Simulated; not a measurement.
{"formula": "Ba2La3Cu2CmO10", "space_group": "Amm2", "property": "electric field gradients and quadrupole couplings", "method": {"name": "r²SCAN+U (U = 3 eV on Cu)", "program": "dft", "known_error": "In our tests on 74 crystals, none a known magnet or with a U, 83 quadrupole couplings lay typically 10% from the measured ones, but small ones can be far off, and in four salts with nearly degenerate d orbitals Fe's Mössbauer splittings were mostly 1.6 to 3 times too large."}, "notes": ["The gradients are for atoms at rest. Vzz is the tensor's principal value of largest size. A coupling is the size of eQVzz/h, for the isotope's tabulated quadrupole moment Q (Stone, IAEA, INDC(NDS)-0833, 2021). A site's number counts its element's sites in the structure's order.", "Spin–orbit coupling is left out, which can move the gradients at and beside Cm. In our tests it moved some heavy elements' by next to nothing, and Bi's in Bi₂Se₃ by over half.", "The gradients are those of the magnetic state, whose order, uneven filling of the orbitals or slight distortion can give a site a gradient or an asymmetry that the structure's symmetry forbids. Where it makes a site's atoms differ, the largest is given. An NQR line leaves out the hyperfine field of that order, which would split it.", "The remaining notes are on the crystal's structure and ground state.", "Nearly all the compounds of Cm from which the hull is built are copies of like elements' compounds, so a missing competing phase is likelier than usual.", "In our tests on ten oxides and oxychlorides of divalent Cu, the gap in r²SCAN with a U missed measured ones by 0.4 eV on average, and was from 1.0 too narrow to 0.4 too wide.", "With spin–orbit coupling a gap in r²SCAN+U is usually too narrow, so it needn't be nearer the real one than the gap without.", "r²SCAN+U can choose the wrong magnetic order, or give one to a crystal that really has none."], "caution": "Some of these results are doubtful; see the notes after them.", "values": {"sites": {"Ba": {"Vzz_1e21_V_per_m2": -6.63, "asymmetry": 0.29, "isotope": "137Ba", "quadrupole_coupling_size_MHz": 37.8, "highest_NQR_line_MHz": 19.2}, "La1": {"Vzz_1e21_V_per_m2": 8.42, "asymmetry": 0.04, "isotope": "139La", "quadrupole_coupling_size_MHz": 41.9, "highest_NQR_line_MHz": 8.98}, "La2": {"Vzz_1e21_V_per_m2": 9.79, "asymmetry": 0.5, "isotope": "139La", "quadrupole_coupling_size_MHz": 48.8, "highest_NQR_line_MHz": 10.2}, "Cu1": {"Vzz_1e21_V_per_m2": 1.08, "asymmetry": 0.94, "Vzz_axis": "along b", "isotope": "63Cu", "quadrupole_coupling_size_MHz": 5.73, "highest_NQR_line_MHz": 3.26}, "Cu2": {"Vzz_1e21_V_per_m2": -0.9, "asymmetry": 0.8, "Vzz_axis": "along b", "isotope": "63Cu", "quadrupole_coupling_size_MHz": 4.79, "highest_NQR_line_MHz": 2.64}, "Cm": {"Vzz_1e21_V_per_m2": null}, "O1": {"Vzz_1e21_V_per_m2": 3.92, "asymmetry": 0.4, "isotope": "17O", "quadrupole_coupling_size_MHz": 2.42, "highest_NQR_line_MHz": 0.706}, "O2": {"Vzz_1e21_V_per_m2": 4.48, "asymmetry": 0.21, "isotope": "17O", "quadrupole_coupling_size_MHz": 2.77, "highest_NQR_line_MHz": 0.824}, "O3": {"Vzz_1e21_V_per_m2": -0.91, "asymmetry": 0.49, "isotope": "17O", "quadrupole_coupling_size_MHz": 0.565, "highest_NQR_line_MHz": 0.162}, "O4": {"Vzz_1e21_V_per_m2": 3.4, "asymmetry": 0.45, "isotope": "17O", "quadrupole_coupling_size_MHz": 2.1, "highest_NQR_line_MHz": 0.608}}}, "structure": {"cell": {"a": 5.862, "b": 9.639, "c": 9.584}, "sites": [["Ba", "4d", 0, 0.2478, 0], ["La", "2b", 0.5, 0, 0.4202], ["La", "4e", 0.5, 0.1743, 0.7479], ["Cu", "2a", 0, 0, 0.2448], ["Cu", "2a", 0, 0, 0.7509], ["Cm", "2b", 0.5, 0, 0.0729], ["O", "4c", 0.2376, 0, 0.6095], ["O", "4c", 0.239, 0, 0.8924], ["O", "4e", 0.5, 0.2476, 0.9964], ["O", "8f", 0.2396, 0.1382, 0.2433]], "relaxed_in": "r²SCAN+U (U = 3 eV on Cu)", "starting_structure": "a guess, made by putting other elements into another crystal's structure, with its cell estimated from like compounds, by learned potentials and a fit to DFT's volumes"}, "ground_state": {"method": "r²SCAN+U", "program": "dft", "energy_above_hull_meV_per_atom": 2, "magnetic_order": "ferrimagnetic", "kind_of_order_is_decided_in_this_method": false}, "notes_on_the_results": {"notes": ["In 10²¹ V/m², Vzz comes out as +14.0 (asymmetry 0.13) at Cm. That isn't given as a value, since the f shell may be partly filled, and this calculation can't be relied on for which of its orbitals are filled.", "By Löwdin's projections, Cu1's d orbitals hold 9.32 electrons, and dxy + dx²−y² − (dxz + dyz)/2 − dz² is +0.25, with z along the axis of Vzz; Cu2's d orbitals hold 9.33 electrons, and dxy + dx²−y² − (dxz + dyz)/2 − dz² is −0.50, with z along the axis of Vzz. These counts move charge from anions to cations, so they compare only between sites with like neighbours, and to about 0.03 electron. A positive imbalance makes Vzz more positive, but uneven p orbitals, which aren't counted, often outweigh it.", "Where the asymmetry is near 1, Vzz's sign and axis say little.", "The remaining notes are on the crystal's structure and ground state.", "The magnetic order is undecided, since the lowest states are too close to rank with confidence.", "The electrons with a U may settle in several states, and this is the lowest that a search found in this cell."]}, "run_times": {"this_property": ["r²SCAN+U single point with electric field gradients (18 atoms, 144 k-points, spin-polarised): 64 s on 16 vCPUs (Intel Xeon).", "r²SCAN+U single point (18 atoms, 144 k-points, spin-polarised): 85 s on 16 vCPUs (Intel Xeon).", "Together these used 40 vCPU-minutes."]}}